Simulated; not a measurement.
{"formula": "LaSc3(BO3)4", "space_group": "R32", "property": "lattice thermal conductivity", "of": {"temperature_K": 300}, "method": {"name": "the phonons' Boltzmann equation with three-phonon, four-phonon and isotope scattering, and wave-like tunnelling between branches, on forces from r²SCAN", "program": "The DFT code, phono3py 4.13 and FourPhonon 1.3, with our own scripts for the force constants", "known_error": "In our test of r²SCAN near 300 K on 44 crystals that are bonded in three dimensions, it lay typically 13% above single crystals' measured values and 50% above polycrystals', and one in ten was off by a factor of 2."}, "notes": ["The crystal is taken as perfectly ordered, and any mixing of its elements on one kind of site, as in a solid solution, would usually lower the conductivity, and greatly if their masses differ widely.", "The conductivity is a mean over directions, for the perfect lattice as it is at 0 K, whether or not that survives to this temperature.", "The force constants were fitted to the forces in 70 randomly displaced supercells, with Born charges found by perturbation theory with r²SCAN.", "The strongest bonds set the cubic forces' share, which says little of a loosely held atom.", "The carriers' medians are weighted by the heat that each mode carries, and that of the free path needn't be the product of the other two. These medians follow whichever modes still carry the heat, so more scattering can raise them.", "Branches are counted from the lowest at each wavevector.", "The phonons' mesh has 375 wavevectors, and a listed mode's share of the heat is that of all its equivalent wavevectors together. The modes nearest Γ also stand for the longer waves that the mesh misses, so their shares, and those of the lowest frequencies, depend on the mesh. The four-phonon rates are sampled at random, so the lifetime and share of a mode that is scattered mostly that way can be far off.", "Tunnelling between branches is in the conductivity, and is left out of the shares of the heat and of the medians.", "The grains' walls are taken to scatter every phonon. The values by axis within one grain have the bulk crystal's tunnelling.", "An element's sites are numbered in the order in which the structure lists them.", "Wavevectors q are in the reciprocal axes of the conventional cell. After ≡ comes the shortest equivalent one.", "The remaining notes are on the crystal's structure and ground state.", "The gap in r²SCAN is typically 20 to 30% too narrow, by our tests."], "values": {"conductivity_W_per_m_K": 2.8, "conductivity_by_axis_W_per_m_K": {"a": 2.9, "b": 2.9, "c": 2.7}, "isotopically_pure_conductivity_W_per_m_K": 2.9, "conductivity_in_100_nm_grains_W_per_m_K": 2.7, "conductivity_by_axis_within_one_100_nm_grain_W_per_m_K": {"a": 2.7, "b": 2.7, "c": 2.5}, "frequency_below_which_heat_is_carried_in_100_nm_grains_cm-1": {"50%": 105, "90%": 289}, "percent_of_heat_by_the_lowest_three_branches_in_100_nm_grains": 37, "lattice_thermal_diffusivity_mm2_per_s": 1.2, "isochoric_heat_capacity_MJ_per_m3_K": 2.38, "heat_carriers": {"median_free_path_nm": 5.3, "median_speed_km_per_s": 2.7, "median_lifetime_ps": 2.0, "percent_of_heat_capacity_that_carries_half_the_heat": 4.3}, "frequency_below_which_heat_is_carried_cm-1": {"50%": 102, "90%": 282}, "percent_of_heat_by_frequency_cm-1": {"0 to 50": 17, "50 to 100": 32, "100 to 150": 22, "150 to 200": 10, "200 to 250": 7, "250 to 300": 4, "300 to 350": 3, "350 to 400": 1, "over 400": 4}, "percent_of_heat_by_branch": {"1": 19, "2": 12, "3": 7, "4": 13, "5": 10, "6": 7, "7 to 60": 32}, "modes_that_carry_the_most_heat": [{"branch": 4, "at": "q = (1/5, 0, 0)", "equivalent_wavevectors": 6, "frequency_cm-1": 59, "speed_km_per_s": 4.7, "lifetime_ps": 6.8, "percent_of_heat": 3.5}, {"branch": 1, "at": "q = (1/5, 0, 0)", "equivalent_wavevectors": 6, "frequency_cm-1": 24, "speed_km_per_s": 3.3, "lifetime_ps": 13, "percent_of_heat": 3.2}, {"branch": 2, "at": "q = (1/5, 0, 0)", "equivalent_wavevectors": 6, "frequency_cm-1": 35, "speed_km_per_s": 4.1, "lifetime_ps": 4.8, "percent_of_heat": 1.8}, {"branch": 5, "at": "q = (1/5, 0, 1/5)", "equivalent_wavevectors": 6, "frequency_cm-1": 86, "speed_km_per_s": 5.0, "lifetime_ps": 3.1, "percent_of_heat": 1.7}, {"branch": 1, "at": "q = (1/5, 1/5, 1/5)", "equivalent_wavevectors": 12, "frequency_cm-1": 40, "speed_km_per_s": 3.2, "lifetime_ps": 4.4, "percent_of_heat": 1.5}, {"branch": 4, "at": "q = (0, 1/5, 1/5)", "equivalent_wavevectors": 6, "frequency_cm-1": 70, "speed_km_per_s": 4.5, "lifetime_ps": 3.4, "percent_of_heat": 1.5}, {"branch": 1, "at": "q = (0, 0, 1/5)", "equivalent_wavevectors": 2, "frequency_cm-1": 27, "speed_km_per_s": 3.2, "lifetime_ps": 15, "percent_of_heat": 1.5}, {"branch": 6, "at": "q = (1/5, 1/5, 0)", "equivalent_wavevectors": 6, "frequency_cm-1": 137, "speed_km_per_s": 7.1, "lifetime_ps": 1.4, "percent_of_heat": 1.3}], "heat_capacity_weighted_anharmonic_linewidth_percent_of_frequency": 2.6, "cubic_forces_at_classical_thermal_displacements_percent_of_harmonic": 13, "four_phonon_percent_of_heat_carrying_phonons_scattering": 26, "tunnelling_percent_of_conductivity": 22}, "measured": ["Measured on LaSc3(BO3)4 (monoclinic, C2/c): thermal conductivity 3.2 W/(m K) (single crystal, 300 K, undoped).", "Measured on LaSc3(BO3)4 (phase not stated): thermal conductivity 3.52 W/(m K) (undoped host)."], "structure": {"cell": {"a": 9.836, "c": 7.971}, "sites": [["La", "3a", 0, 0, 0], ["Sc", "9d", 0.4513, 0, 0], ["B", "3b", 0, 0, 0.5], ["B", "9e", 0.5508, 0, 0.5], ["O", "9e", 0.1403, 0, 0.5], ["O", "9e", 0.4106, 0, 0.5], ["O", "18f", 0.0208, 0.8075, 0.1824]], "relaxed_in": "r²SCAN", "starting_structure": "a calculated one from the Materials Project"}, "ground_state": {"method": "r²SCAN", "program": "dft", "energy_above_hull_meV_per_atom": 0, "magnetic_order": "none"}, "notes_on_the_results": {"notes": ["The conductivity would be 46% higher without four-phonon scattering, and 1% lower in the relaxation-time approximation.", "Our own correction for the longest sound waves, which phono3py's mesh samples poorly, gives 6% of the conductivity.", "Tunnelling isn't calculated again for the mean values without four-phonon scattering, with one isotope of each element and in grains, but is held at 0.62 W/(m K).", "By the fitted force constants, the lowest optical mode at Γ is 30 cm⁻¹, with 42% of its kinetic energy on O (20% on O3 and 15% on O2), 41% on La and 14% on Sc; and the lowest mode of the waves that double the cell, at q = (0, 1/2, 1) ≡ (1/2, 1/2, 0), is 39 cm⁻¹, with 48% of its kinetic energy on La and 41% on O (19% on O2 and 19% on O3). Under 40 cm⁻¹ the fit can be off by tens of cm⁻¹, and can hide a weak instability.", "A separate calculation of its harmonic spectrum, by frozen waves, found no imaginary mode at its own wavevectors."]}, "run_times": {"this_property": ["Drawing of randomly displaced supercells: 2 s on 4 vCPUs (AMD EPYC).", "r²SCAN single point, 54 runs: from 9 s (80 atoms, 4 k-points) to 24 s (100 atoms, 9 k-points) on 16 vCPUs (AMD EPYC), summing to 12 min.", "r²SCAN single point, 20 runs: from 15 s (60 atoms, 4 k-points) to 33 s (100 atoms, 2 k-points) on 4 vCPUs (AMD EPYC), summing to 6.8 min.", "r²SCAN DFPT permittivity and Born charges with their ground state (20 atoms, 54 k-points, further k-points of its own for the field's response): 10 s on 16 vCPUs (AMD EPYC).", "phono3py and FourPhonon, phonon Boltzmann transport with three-phonon scattering and randomly sampled four-phonon processes, after a fit of force constants to given forces (20 atoms, 375 three-phonon q-points): 4.0 min on 16 vCPUs (AMD EPYC).", "Together these used 4.7 vCPU-hours."]}}